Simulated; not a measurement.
{"step": "Si3H8* + Cl* → SiH3SiH2SiH2* + HCl*", "covered_by": "Cl*, 12 in the cell, or 8.9 a nm²", "face": "Mo₃Si(110)", "about": "Part of a network of reactions for the thermal atomic layer deposition of Mo3Si on itself. The slab was cut from the crystal at rev-vdW-DF2's lattice (a = 4.891 Å), and is 6.7 Å thick, with its lowest 44% of atoms held and Si outermost. In rev-vdW-DF2 it had the lowest surface energy of 15 endings of 5 low-index faces that aren't polar, each in its smallest cell, at chemical potentials midway between those of the film's equilibria with its two neighbouring solids. In rev-vdW-DF2's tests of this slab with Cl, CO and an adatom, a finer k-mesh than the energies' moved an energy of adsorption by up to 0.008 eV (0.5%), a wider cell (where the site was the same) by 0.005 eV (0.3%), and more held layers by 0.05 eV (3.1%), where the percentages are of those energies' mean size.", "method": "Plane-wave PAW DFT in our DFT code. rev-vdW-DF2 made the structures and vibrations, from starts that learned potentials proposed, and r²SCAN+rVV10, optB88-vdW and RPBE are single points on those structures. optB88-vdW is close kin to rev-vdW-DF2, so their agreement shows little. RPBE has no dispersion, so it binds large fragments too weakly, to the slab and to each other. A star marks what is adsorbed. Energies are electronic, with no zero-point energy unless they say so. PET-MAD ran with D3 dispersion. The slab is Mo48Si24, with its lowest 32 atoms held, in a cell of 1.35 nm² by 25 Å, with a dipole correction. Its k-mesh is 2×2 shifted for structures and 3×3 shifted for energies, which are extrapolated from a Gaussian smearing of 0.2 eV. Each energy had a search for lower electronic states. rev-vdW-DF2's also tested for a magnet, and the other methods have spin only where it found one. In a bond or a structure the slab's atoms are marked (s) and the layer's (l), and z is from the slab's highest atom under the layer alone. Atoms count as bonded within 1.22 times the sum of their covalent radii plus 0.1 Å, and hollows of different stacking aren't told apart. Wavenumbers are with the slab held still, so by the reduced mass the stretch of a bond to one of its atoms is too low, by up to about half where that atom is much the lighter. The layer is held still too, so the stretch of a heavy atom's bond to one of its light atoms can be several times too low. The layer's copies are spectators, and whatever the equation names is added to them. Every structure has that same count, which stay whole on the slab but are arranged anew, and its energy is taken against the layer alone, as its own search arranged it, which needn't be the lowest way. What is added can squeeze the spectators into the rest of a small cell, which can cost more than on a wide face at this coverage. Only a metal atom that is added, bare or in a complex, may bond to spectators, and not if one of its ligands is their like. Any other bond to one counts as another species, and so as another step. Whether such a layer would form, or last at a process's temperature, isn't tested here. Each reactant and product is at its lowest found, in a cell of its own with the whole layer. But Si3H8* was sought by landing the free molecule, so a lower form may lie behind a barrier. A path may pass through such a form, and the values still count from the given one.", "the_layer_alone_in_rev-vdW-DF2": {"copies_by_their_bonds": {"Cl to 1 Mo": 4, "Cl to 1 Si": 4, "Cl to 1 Mo and 1 Si": 4}}, "search": "The learned potential PET-MAD began 36 scans and 80 guesses with the bonds half made, tried tops in 144 further arrangements of the spectators, and refined the lowest. DFT tried 1 of its lowest paths, and a lower one may exist. Moves between sites, of the spectators too, are taken to be faster than the step.", "known_errors": ["Against 15 barriers of small molecules on Ru, Rh, Ir and NiAl, derived from measurements (three are those of functionals that match molecular beams, one of them RPBE), the mean absolute error was 0.41 eV (46% of the mean size) in rev-vdW-DF2, 0.50 (55%) in r²SCAN+rVV10, 0.35 (39%) in optB88-vdW and 0.16 (18%) in RPBE. On average rev-vdW-DF2 put the 7 from the gas 0.56 eV (77%) too low, the 5 splittings on the surface 0.29 eV (31%) too low and the 3 recombinations 0.28 eV (22%) too high. In rev-vdW-DF2, 29 differences between them of over 0.2 eV (0.87 on average) were 58% off, and 86% had the right sign. So rev-vdW-DF2 missed our pass mark (0.2 eV and 25%, with differences under 50% off and 85% right in sign). RPBE met it. Trends between faces are barely tested. No measured case had a halogen, a precursor or a large ligand, or was on Mo or a silicide.", "That check is of clean faces. Among spectators only two values were checked, water's binding among O on Ru and CO's barrier to burning among O on Rh (with 0.44 of a layer, against the measured 0.5), and the mean absolute error was 0.18 eV (20% of the mean size) in rev-vdW-DF2, 0.33 (37%) in r²SCAN+rVV10, 0.18 (21%) in optB88-vdW and 0.27 (30%) in RPBE. These are too few for a pass.", "A lower arrangement may exist. A fragment that is no step's reactant has seldom had such a start.", "Of 161 random states and tops on covered faces, a search twice as long from another seed found one lower by over 0.1 eV for 29 (18%), by 1.12 eV at most, and only a higher one for 25. It found one for 1 of the 2 that had none.", "In 14 random cases with no spin in the narrower cells, VASP's r²SCAN+rVV10 gave the saddles' heights over their two ends within 0.008 eV of this program's on average (1.0% of their mean size), and 0.04 eV at worst."], "outcome": "The top is a saddle that was converged on DFT's forces, with a negative curvature along its mode. DFT relaxations from its two sides gave the structures before and after it. Those could stop at 0.05 eV/Å, so either may be a shelf and no true minimum.", "top_above_the_reactants_eV": {"covered": {"rev-vdW-DF2": 3.29, "r²SCAN+rVV10": 3.61, "optB88-vdW": 3.79, "RPBE": 4.95, "range": "1.66 eV, 42% of their mean size (0.50 eV without RPBE)"}, "clean": {"rev-vdW-DF2": 1.14, "r²SCAN+rVV10": 1.17, "optB88-vdW": 1.22, "RPBE": 1.21}}, "top_above_the_products_eV": {"covered": {"rev-vdW-DF2": 3.16, "r²SCAN+rVV10": 3.36, "optB88-vdW": 3.51, "RPBE": 4.53, "range": "1.37 eV, 38% of their mean size (0.35 eV without RPBE)"}, "clean": {"rev-vdW-DF2": 0.34, "r²SCAN+rVV10": 0.42, "optB88-vdW": 0.34, "RPBE": 0.54}}, "reaction_energy_eV": {"covered": {"rev-vdW-DF2": 0.13, "r²SCAN+rVV10": 0.24, "optB88-vdW": 0.28, "RPBE": 0.42, "range": "0.29 eV, 108% of their mean size (0.15 eV without RPBE)", "signs": "agree"}, "clean": {"rev-vdW-DF2": 0.81, "r²SCAN+rVV10": 0.76, "optB88-vdW": 0.88, "RPBE": 0.67}}, "rise_of_the_top_from_the_clean_face_eV": {"rev-vdW-DF2": 5.12, "r²SCAN+rVV10": 5.41, "optB88-vdW": 5.32, "RPBE": 6.46, "range": "1.34 eV, 24% of their mean size (0.29 eV without RPBE)", "signs": "agree"}, "rates": {"about": "By transition-state theory, at kT/h over the highest in free energy of the top and the two sides, with no tunnelling, diffusion or count of equivalent paths. Where two fragments meet, a constant is per site, and is to be multiplied by both coverages. The adsorbate's atoms vibrate harmonically on a rigid slab, with imaginary modes and those under 50 cm⁻¹ raised to that, which understates the entropy of what is loosely bound. They leave out the layer's own vibrations and the entropy of its arrangements.", "°C": [200, 300, 400], "forward": {"rev-vdW-DF2_zero_point_change_to_the_top_eV": -0.09, "rev-vdW-DF2_prefactor_over_the_top_at_300_°C_per_s": "8.3e+09", "log10_rate_constant_per_s": {"rev-vdW-DF2": [-24.1, -18.2, -14.1], "r²SCAN+rVV10": [-27.5, -21.0, -16.5], "optB88-vdW": [-29.5, -22.6, -17.8], "RPBE": [-41.8, -32.8, -26.5], "range": [17.7, 14.6, 12.4], "range_without_RPBE": [5.4, 4.4, 3.7]}}, "backward": {"rev-vdW-DF2_zero_point_change_to_the_top_eV": -0.06, "rev-vdW-DF2_prefactor_over_the_top_at_300_°C_per_s": "1.2e+10", "log10_rate_constant_per_s": {"rev-vdW-DF2": [-22.9, -17.2, -13.2], "r²SCAN+rVV10": [-25.1, -19.0, -14.7], "optB88-vdW": [-26.7, -20.3, -15.8], "RPBE": [-37.5, -29.2, -23.4], "range": [14.6, 12.0, 10.2], "range_without_RPBE": [3.8, 3.1, 2.6]}}}, "in_rev-vdW-DF2": {"apart": {"Si3H8*": "it lies clear of the slab", "Cl*": "Cl to 1 Mo", "HCl*": "it lies clear of the slab", "SiH3SiH2SiH2*": "Si to 2 Mo and 1 Si; H to 1 Mo (×2)"}, "along_the_path": {"before": {"eV_against_the_top_on_the_structures_mesh": -1.24, "parting_Si8–H10_Å": 1.48, "forming_H10–Cl12_Å": 2.84, "bonded": "Si to 2 Mo and 1 Si; H to 1 Mo (×2); Si to 1 Si; Cl to 1 Mo"}, "top": {"eV_against_the_top_on_the_structures_mesh": 0.0, "parting_Si8–H10_Å": 1.89, "forming_H10–Cl12_Å": 1.45, "bonded": "Si to 2 Mo and 2 Si; H to 1 Mo (×2); Si to 1 Si; Cl to 1 Mo"}, "after": {"eV_against_the_top_on_the_structures_mesh": -0.41, "parting_Si8–H10_Å": 2.85, "forming_H10–Cl12_Å": 1.37, "bonded": "Si to 2 Mo and 2 Si; H to 1 Mo (×2); Si to 1 Si; Cl to 1 Mo"}}, "at_the_top": {"bonds_to_the_slab_Å": {"Si5–Mo(s)": [2.59, 2.81], "Si5–Si(s)": [2.7, 2.88], "H6–Mo(s)": [1.79], "H7–Mo(s)": [1.89], "Si8–Si(s)": [2.48], "Cl12–Mo(s)": [2.48]}, "own_bonds_Å": {"Si1–H2": 1.5, "Si1–H3": 1.5, "Si1–H4": 1.49, "Si1–Si5": 2.38, "Si5–H6": 1.75, "Si5–H7": 1.67, "Si5–Si8": 2.36, "Si8–H9": 1.48, "Si8–H10": 1.89, "Si8–H11": 1.5, "H10–Cl12": 1.45}, "bader_charge_e": -0.23, "bader_charges_e": {"Si1": 2.13, "Si5": 0.57, "Si8": 1.28, "Cl12": -0.35}, "work_function_eV": {"the_layer_alone": 5.84, "with_it": 5.35}, "wavenumbers_cm-1": "550i 70 107 130 147 158 170 185 219 226 243 283 362 402 430 493 508 554 580 585 629 798 838 889 892 931 943 1142 1236 1305 1594 2102 2122 2147 2191 2208", "to_the_nearest_spectators_Å": ["H6–Cl(l) 2.69", "H7–Cl(l) 2.91", "Si5–Cl(l) 2.96"], "structure_Å": "Si1 0.00 0.00 3.77; H2 -0.72 -1.17 4.38; H3 -0.58 1.25 4.34; H4 1.45 -0.11 4.06; Si5 -0.85 0.03 1.55; H6 0.10 -1.33 1.02; H7 -1.46 1.55 1.22; Si8 -2.86 -0.92 2.35; H9 -2.51 -2.31 2.71; H10 -4.33 0.17 1.89; H11 -3.20 -0.20 3.62; Cl12 -4.42 1.61 1.79; Mo(s) -0.34 -1.15 -0.71; Mo(s) -1.25 1.73 -0.65; Si(s) -2.97 -0.40 -0.07; Si(s) 1.31 1.03 -0.08; Mo(s) -4.44 1.63 -0.69; Cl(l) 0.89 -3.70 2.02; Cl(l) 0.09 3.90 0.46; Cl(l) 1.53 1.75 1.93"}}, "notes": ["Si3H8* is bound differently on the clean face (Si to 1 Mo; H to 1 Mo (×3); Si to 2 Mo and 2 Si), so the two faces' values are of unlike states."], "doubts": ["Some of these results are doubtful; see the notes after them."], "notes_on_the_results": {"doubts": ["On PET-MAD 9 of 48 starts of Si3H8* on the clean face broke up, so it may split as it lands. Its state is only the lowest that stayed whole.", "SiH3SiH2SiH2*, with the layer, moves an atom of the slab by about 1.03 Å, so it doesn't simply lie on the face as that was cut.", "In rev-vdW-DF2 1 of 3 starts of SiH3SiH2SiH2* didn't stay as they were. The lowest of those became SiH3SiH2SiH* + H*, 0.10 eV below the given state, which may be short-lived."]}, "run_times": ["a search for a fragment's layers with the learned potential PET-MAD (92 atoms): 3,029 s on 16 vCPUs (AMD EPYC).", "anneals by molecular dynamics, and relaxations with a learned potential, and not DFT (84 atoms): 100 s on one shared H100.", "relaxations with a learned potential, and not DFT (84 atoms): 2 s on one shared H100.", "rev-vdW-DF2 relaxation of a slab in our DFT code, 5 runs (84 atoms): 75 to 105 s each on 16 vCPUs (AMD EPYC).", "rev-vdW-DF2 single point on a slab in our DFT code, with a search for lower electronic states, 4 runs (84 to 96 atoms): 36 to 475 s each on 16 vCPUs (AMD EPYC).", "a search for a fragment's poses with the learned potential PET-MAD (83 atoms): 602 s on 16 vCPUs (AMD EPYC).", "a search for a step's saddles with the learned potential PET-MAD, 2 runs (84 to 96 atoms): 1,300 to 3,056 s each on 16 vCPUs (AMD EPYC).", "a search for a fragment's poses among spectators with the learned potential PET-MAD (95 atoms): 1,386 s on 16 vCPUs (Intel Xeon).", "rev-vdW-DF2 search for a saddle and its ends in our DFT code, with the learned potential PET-MAD choosing the steps (96 atoms): 1,073 s on 16 vCPUs (Intel Xeon).", "r²SCAN+rVV10 single point on a slab in our DFT code, with a search for lower electronic states, 2 runs (84 to 96 atoms): 141 to 147 s each on 16 vCPUs (AMD EPYC).", "optB88-vdW single point on a slab in our DFT code, with a search for lower electronic states, 2 runs (84 to 96 atoms): 68 to 96 s each on 16 vCPUs (AMD EPYC, Intel Xeon).", "RPBE single point on a slab in our DFT code, with a search for lower electronic states, 2 runs (84 to 96 atoms): 41 to 47 s each on 16 vCPUs (AMD EPYC).", "rev-vdW-DF2 force constants of an adsorbate by finite differences in our DFT code, 2 runs (96 atoms): 628 to 695 s each on 16 vCPUs (AMD EPYC, Intel Xeon)."]}